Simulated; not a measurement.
{"formula": "Ti2NiZn", "space_group": "Pmma", "property": "relaxed structure and formation energy", "method": {"name": "r²SCAN", "program": "dft", "known_error": "On magnetic metals in our tests, it missed measured formation enthalpies by 0.08 eV per atom and volumes by 2% on average. Its competing phases and elements may have used any of our builds. Put on one zero, their energies agreed within 0.13 meV per atom in nine of ten, but about one magnetic run in fifty ended in another state."}, "notes": ["A learned potential took the relaxation's first steps, and DFT finished it. No distortion of lower symmetry was looked for, except any that an order of spins or orbitals brings, so the crystal may be unstable against one.", "The hull is built from a list of measured and predicted phases of these elements, in the same method. Most of those were relaxed by a learned potential and then loosely by DFT, which in a few left the potential's cell as it was.", "In our tests the cohesive energies of 22 transition metals missed by 0.4 eV per atom on average, and a compound carries its elements' errors in proportion.", "The states at the Fermi level are averaged over about 0.1 eV.", "The formation energy is relative to ω-Ti (lower in r²SCAN than its usual form), ferromagnetic fcc Ni and hcp Zn.", "r²SCAN can give a metal moments that are too large, or that the real one lacks, and can choose the wrong order."], "structure": {"cell": {"a": 6.121, "b": 3.001, "c": 6.286}, "sites": [["Ti", "4i", 0.0162, 0, 0.2326], ["Ni", "2f", 0.25, 0.5, 0.9674], ["Zn", "2f", 0.25, 0.5, 0.5221]], "relaxed_in": "r²SCAN", "before_relaxation": {"source": "a calculated one from the Alexandria database", "space_group": "Pmma", "cell": {"a": 6.248, "b": 2.903, "c": 6.461}, "sites": [["Ti", "4i", 0.0232, 0, 0.2321], ["Ni", "2f", 0.25, 0.5, 0.9538], ["Zn", "2f", 0.25, 0.5, 0.5253]]}}, "values": {"formation_energy_eV_per_atom": -0.29, "energy_above_hull_meV_per_atom": 41, "cohesive_energy_eV_per_atom": 4.16, "band_gap_eV": 0.0, "states_at_fermi_level_per_eV_per_atom": 0.6, "unenhanced_sommerfeld_coefficient_mJ_per_K2_per_mol_of_atoms": 1.41, "density_g_per_cm3": 6.32, "volume_Å3_per_atom": 14.44, "magnetic_order": "antiferromagnetic", "kind_of_order_is_decided_in_this_method": true, "net_moment_μB_per_formula_unit": 0.0, "dimensions_of_bonding": 3, "is_polar": false, "nearest_neighbours_Å": {"Ti–Ni": 2.55, "Ti–Zn": 2.7}, "neighbours": {"Ti": "4 Ni (2 at 2.55 and 2 at 2.66 Å), 4 Zn (2 at 2.70 and 2 at 2.76 Å) and 6 Ti at 2.86 to 3.37 Å", "Ni": "8 Ti (4 at 2.55 and 4 at 2.66 Å), 1 Zn at 2.80 Å and 4 Ni (2 at 3.00 and 2 at 3.09 Å)", "Zn": "8 Ti (4 at 2.70 and 4 at 2.76 Å), 1 Ni at 2.80 Å and 4 Zn (2 at 3.00 and 2 at 3.07 Å)"}, "lowest_mixture_of_other_formulas": [{"formula": "TiNi", "space_group": "Cmcm", "share_of_atoms": 0.5, "formation_energy_eV_per_atom": -0.4, "structure_is_from": "the Materials Project"}, {"formula": "TiZn", "space_group": "P4/mmm", "share_of_atoms": 0.5, "formation_energy_eV_per_atom": -0.263, "structure_is_by_analogy": true}], "energy_above_that_mixture_meV_per_atom": 41}, "notes_on_the_results": {"notes": ["Another structure of this formula, one from Alexandria in space group P4mm, lies 4 meV per atom above the crystal, which counts as a tie, and has nearly the same volume."]}, "run_times": {"relaxation_and_ground_state": ["The learned potential PET-OMat, first guess at the structure, which DFT may not use (8 atoms): 9 s on 4 vCPUs (Intel Xeon).", "r²SCAN single point, 17 runs (8 atoms): from 9 s (300 k-points, light settings) to 2.6 min (300 k-points, spin-polarised, light settings) on 4 vCPUs (Intel Xeon), summing to 12 min.", "r²SCAN single point, 24 runs (spin-polarised): from 6 s to 35 s (both of those: 16 atoms, 144 k-points, light settings) on 16 vCPUs, summing to 6.6 min.", "r²SCAN relaxation, 5 runs (spin-polarised): from 19 s (16 atoms, 180 k-points, 7 steps) to 67 s (16 atoms, 162 k-points, 7 steps) on 16 vCPUs, summing to 2.7 min.", "r²SCAN single point with band energies (16 atoms, 390 k-points, bands at 190 k-points, spin-polarised): 37 s on 16 vCPUs (Intel Xeon).", "Together these used 3.5 vCPU-hours."]}}